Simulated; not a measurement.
{"formula": "Ba3Th2UN6", "space_group": "C2/m", "property": "Bader charges", "method": {"name": "r²SCAN, with Bader's analysis of the density", "program": "our DFT code", "known_error": "In our tests on over 100 crystals, our DFT code's and VASP's mean charges of an element differed by 0.01 e in the median, and by about 0.3 e at most, in perchlorates, where our DFT code's match a calculation with all the electrons."}, "notes": ["A Bader charge is not an oxidation state: in a salt it's usually smaller, and in an alloy it also counts how the atoms share the space.", "Our own script averages the atoms' charges, and gives any maximum of the density on a bond between two like atoms of a non-metal or metalloid to those atoms.", "Electrons between the atoms, as in an electride, count as an atom's unless the density has a maximum there.", "The values leave out spin–orbit coupling.", "The remaining notes are on the crystal's structure and ground state.", "A partly filled 5f shell has several states in r²SCAN, and a calculation can end in one that is up to 0.1 eV per atom above the lowest, with another gap and another ranking of the magnetic orders. In our tests, r²SCAN's volumes for metals with moments on uranium ran from 4% too small to 7% too large. In our tests against measurement, r²SCAN bound U₂N₃ too strongly, by 0.12 to 0.15 eV per atom, though it had UN's formation energy right.", "DFT can miss strong correlation in the 5f bands of uranium, so the real states at the Fermi level may be quite different.", "r²SCAN can give a metal moments that are too large, or that the real one lacks, and can choose the wrong order."], "caution": "The crystal's structure or ground state is in some doubt; see the notes after the results.", "values": {"mean_charges_e": {"Ba": 1.2, "Th": 2.31, "U": 2.33, "N": -1.76}, "mean_basin_volumes_Å3": {"Ba": 25.3, "Th": 19.7, "U": 16.8, "N": 16.0}}, "structure": {"cell": {"a": 6.404, "b": 11.08, "c": 6.77, "beta": 108.36}, "sites": [["Ba", "2a", 0, 0, 0], ["Ba", "4g", 0, 0.3339, 0], ["Th", "4h", 0, 0.1667, 0.5], ["U", "2d", 0, 0.5, 0.5], ["N", "4i", 0.2493, 0, 0.6857], ["N", "8j", 0.2164, 0.3445, 0.6821]], "relaxed_in": "r²SCAN", "starting_structure": "a calculated one from the Alexandria database"}, "ground_state": {"method": "r²SCAN", "program": "our DFT code", "energy_above_hull_meV_per_atom": 0, "magnetic_order": "antiferromagnetic", "kind_of_order_is_decided_in_this_method": false}, "notes_on_the_results": {"notes": ["The remaining notes are on the crystal's structure and ground state.", "The ground state's moments on uranium are the spins alone, without the orbital moments that spin–orbit coupling brings. The real moments on uranium, and their order, may be quite different, and in many such metals they vanish.", "The magnetic order is undecided, since the lowest states are too close to rank with confidence."]}, "run_times": {"this_property": ["Our DFT code, r²SCAN single point with Bader charges (24 atoms, 256 k-points, spin-polarised): 1.7 min on 16 vCPUs (Intel Xeon)."]}}